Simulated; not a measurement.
{"formula": "Li3USn2Te6", "space_group": "C2/m", "property": "effective masses", "method": {"name": "r²SCAN+rVV10 without spin–orbit coupling or phonons, as the bare bands' conductivity masses, averaged over each edge's carriers at 300 K", "program": "The DFT code and BoltzTraP2 26.3.1", "known_error": "Our tests don't cover masses that fail their checks, or that are from a gap under 0.1 eV."}, "notes": ["Carrier masses, by BoltzTraP2 on the DFT code's bands in r²SCAN+rVV10 without spin–orbit coupling, whose gap is 0.07 eV. They are averaged over the carriers in all of a band edge's valleys at 300 K, with one relaxation time, and over magnetic domains. The figures in these notes are only a guide, and aren't given as values.", "In reality an actinide's 5f bands are much changed by spin–orbit coupling and by correlation, which are left out, so the figures for any edge that is made of them are only a rough guide.", "The remaining notes are on the crystal's structure and ground state.", "A partly filled 5f shell has several states in r²SCAN, and a calculation can end in one that is up to 0.1 eV per atom above the lowest, with another gap and another ranking of the magnetic orders.", "The ground state's moments on uranium are the spins alone, without the orbital moments that spin–orbit coupling brings. The real moments on uranium, and their order, may be quite different, or they may vanish.", "The ground state's band edges weren't searched for again with spin–orbit coupling, so its gap with that may be too wide. The ground state's two gaps alone don't show whether spin–orbit coupling has inverted the bands.", "r²SCAN+rVV10 can choose the wrong magnetic order, or give one to a crystal that really has none."], "caution": "Some of these results are doubtful; see the notes after them.", "structure": {"cell": {"a": 7.632, "b": 13.254, "c": 7.307, "beta": 110.32}, "sites": [["Li", "2a", 0, 0, 0], ["Li", "4g", 0, 0.3305, 0], ["U", "2d", 0, 0.5, 0.5], ["Sn", "4h", 0, 0.1667, 0.5], ["Te", "4i", 0.2623, 0, 0.7529], ["Te", "8j", 0.2456, 0.3392, 0.7568]], "relaxed_in": "r²SCAN+rVV10", "starting_structure": "a calculated one from the Alexandria database"}, "values": {"electron_mass_mₑ": null, "hole_mass_mₑ": null}, "ground_state": {"method": "r²SCAN+rVV10", "program": "dft", "energy_above_hull_meV_per_atom": 45, "magnetic_order": "antiferromagnetic"}, "notes_on_the_results": {"notes": ["Electrons: 1.14 mₑ at 16° from a, 3.23 along b and 4.58 at 16° from the normal to the ab plane, with a harmonic mean of 2.13. Their density-of-states mass, with all bands and valleys, is 3.31 mₑ. At the edge's own wavevector, the next band of its spin lies 0.22 eV higher. Among the states within 0.1 eV of the edge, that vertical distance falls to zero.", "Holes: 0.37 mₑ along b, 0.53 at 2° from a and 1.26 at 2° from the normal to the ab plane, with a harmonic mean of 0.56. Their density-of-states mass, with all bands and valleys, is 0.96 mₑ. At the edge's own wavevector, the next band of its spin lies 0.11 eV lower. Among the states within 0.1 eV of the edge, that vertical distance falls to zero.", "The magnetic cell is twice as large as the crystal's primitive cell. That folds the bands, so the next band can be the same one, brought from another wavevector.", "The interpolation failed our checks on a uniform k-mesh of 90 points, so these masses are from one of 240, with any finer points near the band edges.", "With a gap under 0.1 eV the masses are unsure, since a slight error in the levels could close it, or change a light mass greatly.", "The remaining notes are on the crystal's structure and ground state.", "In r²SCAN+rVV10, a gap as narrow as this crystal's is often half the real one, or less."]}, "run_times": {"this_property": ["r²SCAN+rVV10 single point with band energies, 14 runs (24 atoms, 140 k-points, spin-polarised): from 1.9 min (bands at 262 k-points) to 7.6 min (bands at 320 k-points) on 16 vCPUs, summing to 63 min.", "BoltzTraP2, band interpolation and Boltzmann transport (24 atoms, 14 bands, 633 irreducible k-points): 30 s on 4 vCPUs (Intel Xeon).", "BoltzTraP2, band interpolation and Boltzmann transport (24 atoms, 14 bands, 1,895 irreducible k-points): 2.0 min on 32 vCPUs (AMD EPYC).", "Together these used 18 vCPU-hours."]}}